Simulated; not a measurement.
{"formula": "NiTe2", "space_group": "P-3m1", "property": "orbital make-up of the electronic states", "method": {"name": "r²SCAN+rVV10, with Löwdin's projections of the states", "program": "our DFT code", "known_error": "In our tests on 61 crystals, our DFT code and VASP agreed within 0.05 eV on a centre and 1 point on a share nine times in ten, but another choice of orbitals often changes a share by 10 to 60% of itself, and typically moves a centre by 0.1 eV, or by 0.3 for an early metal's d and 0.7 for a metal's p."}, "notes": ["Our DFT code projects the states on free atoms' orbitals, made orthogonal by Löwdin's method, and our own script averages over energy, so counts and shares are approximate.", "A shell's centre is the mean energy of the middle 80% of its filled states, over all its element's atoms, and its marks are the means around their 10% and 90% points. Its count includes its share of the bonds, so a formally empty shell has one too.", "Energies are from the Fermi level, and states are counted down to −12 eV, or −17 for Te 5s and Te 5p. A shell may have gaps between its marks, so its centre is a mean and needn't be a level. Weight in a distant band can pull a mark far out, and the centre too.", "Densities of states are of both spins, and are converged to about 5%, except beside narrow peaks and in dips. Those at the Fermi level are averaged over about 0.1 eV, so beside a steep edge they take in its tail.", "The rest of the states lies in shells that aren't named, such as most elements' outer s, or in no orbital, as between the atoms. Most metals' empty p shells aren't projected on, so their neighbours' counts and shares take in part of that weight.", "These states are calculated without spin–orbit coupling, which would split Te 5p."], "values": {"filled_shells": {"Ni 3d": {"electrons_per_atom": 8.8, "centre_eV": -2.59, "lower_mark_eV": -4.0, "upper_mark_eV": -1.5}, "Te 5s": {"electrons_per_atom": 1.9, "centre_eV": -11.83, "lower_mark_eV": -13.3, "upper_mark_eV": -7.5}, "Te 5p": {"electrons_per_atom": 4.2, "centre_eV": -3.66, "lower_mark_eV": -6.2, "upper_mark_eV": -1.0}}, "states_at_the_fermi_level_per_eV_per_atom": 0.52, "mean_states_per_eV_per_atom_in_ranges_from_the_fermi_level": {"−1.5 to 0 eV": 0.51, "−0.3 to 0 eV": 0.46, "0 to 0.3 eV": 0.55, "0 to 1.5 eV": 0.64}, "shares_at_the_fermi_level_percent": {"Te 5p": 57, "Ni 3d": 35, "Te 5s": 3, "the rest": 5}, "states_at_the_fermi_level_per_eV_per_atom_of_its_element": {"Ni 3d": 0.54, "Te 5s": 0.026, "Te 5p": 0.44}}, "structure": {"cell": {"a": 3.85, "c": 5.288}, "sites": [["Ni", "1a", 0, 0, 0], ["Te", "2d", "1/3", "2/3", 0.2459]], "relaxed_in": "r²SCAN+rVV10", "starting_structure": "a measured one from the Crystallography Open Database"}, "ground_state": {"method": "r²SCAN+rVV10", "program": "our DFT code", "energy_above_hull_meV_per_atom": 0, "magnetic_order": "none"}, "notes_on_the_results": {"notes": ["Within 1.5 eV of the Fermi level the density of states, per eV and atom and averaged over about 0.1 eV, is highest (0.96) at the lower end of that range. Within 1.5 eV of the Fermi level it is lowest (0.37) at −0.45 eV."]}, "run_times": {"this_property": ["Our DFT code, r²SCAN+rVV10 single point with density of states (3 atoms, 847 k-points, 5,200-point k-mesh for the density of states): 16 s on 4 vCPUs (AMD EPYC)."]}}